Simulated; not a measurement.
{"formula": "CdTe", "space_group": "F-43m", "property": "the gap and the moments in a hybrid functional", "method": {"name": "a hybrid functional, starting from the crystal as relaxed in r²SCAN+rVV10", "program": "dft", "settings": {"hybrid": "r2SCANh"}, "run_in": "r²SCANh", "as_run": ["The DFT code calculated the crystal as relaxed in r²SCAN+rVV10, with no atom moved, in r²SCANh, which has 10% exact exchange at every range, with the rest of exchange and correlation from r²SCAN."], "in_general": "Bands and any moments are made self-consistent in the hybrid from the ground state's magnetic order, with atoms held and without spin–orbit coupling. The less a crystal screens, the more exact exchange it needs. In our tests against 125 nonmagnetic solids' measured gaps, HSE06 was mostly nearer where PBE0 gave under 5 eV, which averaged 0.5 too wide. PBE0 was nearer above. Beyond 6.5 eV both fell short. The DFT code gives the levels and the moments, and our own scripts find the band edges among them.", "caveats": ["Spin–orbit coupling, which is left out, may narrow this gap. In our tests on 257 tellurides, pooled over methods from PBE and r²SCAN to hybrids and G₀W₀, it took 0.2 eV off the gap in the median, and up to 0.6."]}, "notes": ["The DFT code calculated the crystal as relaxed in r²SCAN+rVV10, with no atom moved, in r²SCANh, which has 10% exact exchange at every range, with the rest of exchange and correlation from r²SCAN."], "values": {"band_gap_by_r²SCANh_in_eV": 1.71}, "structure": {"cell": {"a": 6.52}, "sites": [["Cd", "4a", 0, 0, 0], ["Te", "4c", 0.25, 0.25, 0.25]], "relaxed_in": "r²SCAN+rVV10", "starting_structure": "a measured one from the Crystallography Open Database"}, "notes_on_the_results": {"notes": ["Band gap (r²SCANh): 1.71 eV, direct, at Γ. Spin–orbit coupling, which is left out, may narrow this gap. In our tests on 257 tellurides, pooled over methods from PBE and r²SCAN to hybrids and G₀W₀, it took 0.2 eV off the gap in the median, and up to 0.6. r²SCAN+rVV10's own gap is 1.17 eV, and direct."]}, "run_times": {"this_calculation": ["r²SCANh single point (2 atoms, 6×6×6 k-mesh): 14 s on 16 vCPUs (Intel Xeon)."]}}